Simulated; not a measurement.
{"formula": "C4H10O", "space_group": "P1", "property": "relaxed structure and formation energy", "method": {"name": "r²SCAN+rVV10", "program": "dft", "known_error": "On molecular and organic crystals with hydrogen in our tests, none with a Hubbard U, it put 14 formation energies 0.1 eV per atom below their measured enthalpies, and made volumes 5% too small, on average. Its competing phases and elements may have used any of our builds. Put on one zero, their energies agreed within 0.13 meV per atom in nine of ten, but about one magnetic run in fifty ended in another state."}, "notes": ["The hull is built from a list of measured and predicted phases of these elements, in the same method. Most of those were relaxed by a learned potential and then loosely by DFT, which in a few left the potential's cell as it was.", "The formation energy leaves out zero-point energy, which matters with so much hydrogen.", "The cohesive energy is relative to free atoms, and not to free molecules.", "An organic compound can lie far above the hull and still keep, since its bonds change only over high barriers.", "A label such as C1 counts that element's sites, in the structure's order.", "The formation energy is relative to graphite, H₂ molecules and O₂ molecules.", "In a crystal of molecules, the gap in r²SCAN+rVV10 was typically 35 to 45% narrower than by G₀W₀ in our tests."], "structure": {"cell": {"a": 5.001, "b": 5.438, "c": 8.696, "alpha": 79.42, "beta": 73.99, "gamma": 78.22}, "sites": [["C", "1a", 0, 0, 0], ["C", "1a", 0.0037, 0.8915, 0.5266], ["C", "1a", 0.2325, 0.2605, 0.3584], ["C", "1a", 0.2644, 0.0186, 0.4765], ["C", "1a", 0.4917, 0.3872, 0.3143], ["C", "1a", 0.4833, 0.4641, 0.7807], ["C", "1a", 0.7307, 0.1032, 0.9463], ["C", "1a", 0.7567, 0.3469, 0.8285], ["H", "1a", -0.0421, 0.842, 0.4213], ["H", "1a", 0.0308, 0.7189, 0.6114], ["H", "1a", 0.0631, 0.1502, 0.0443], ["H", "1a", 0.0456, 0.3927, 0.4097], ["H", "1a", 0.1714, 0.9422, 0.8969], ["H", "1a", 0.1975, 0.2144, 0.2487], ["H", "1a", 0.3116, 0.0617, 0.5836], ["H", "1a", 0.2999, 0.6552, 0.1739], ["H", "1a", 0.3155, 0.5118, 0.8869], ["H", "1a", 0.4478, 0.888, 0.4202], ["H", "1a", 0.4134, 0.3329, 0.7244], ["H", "1a", 0.5097, 0.4591, 0.4207], ["H", "1a", 0.5072, 0.637, 0.695], ["H", "1a", 0.558, 0.1415, 0.0523], ["H", "1a", 0.6809, 0.2477, 0.2784], ["H", "1a", 0.6768, 0.9598, 0.8912], ["H", "1a", 0.8199, 0.4827, 0.8849], ["H", "1a", 0.7979, 0.7271, 0.1384], ["H", "1a", 0.8187, 0.0181, 0.585], ["H", "1a", 0.9259, 0.3091, 0.7207], ["O", "1a", 0.4933, 0.588, 0.183], ["O", "1a", 0.9737, 0.7911, 0.1265]], "relaxed_in": "r²SCAN+rVV10", "before_relaxation": {"source": "a measured one from the Crystallography Open Database", "space_group": "P1", "cell": {"a": 5.101, "b": 5.531, "c": 9.032, "alpha": 79.03, "beta": 75.76, "gamma": 78.83}, "sites": [["C", "1a", 0, 0, 0], ["C", "1a", 0.0264, 0.898, 0.5172], ["C", "1a", 0.2343, 0.2657, 0.3636], ["C", "1a", 0.2734, 0.0372, 0.4836], ["C", "1a", 0.4865, 0.399, 0.3171], ["C", "1a", 0.5136, 0.4678, 0.7763], ["C", "1a", 0.7356, 0.1223, 0.9507], ["C", "1a", 0.769, 0.3574, 0.8348], ["H", "1a", 0.0035, 0.8495, 0.4205], ["H", "1a", 0.0496, 0.7436, 0.5939], ["H", "1a", 0.0608, 0.1141, 0.054], ["H", "1a", 0.0706, 0.3848, 0.4053], ["H", "1a", 0.1487, 0.9655, 0.9077], ["H", "1a", 0.2034, 0.2135, 0.2699], ["H", "1a", 0.2914, 0.089, 0.5804], ["H", "1a", 0.297, 0.6697, 0.1966], ["H", "1a", 0.3569, 0.507, 0.864], ["H", "1a", 0.4451, 0.9265, 0.4423], ["H", "1a", 0.4615, 0.3502, 0.7209], ["H", "1a", 0.508, 0.468, 0.4073], ["H", "1a", 0.5389, 0.6257, 0.7029], ["H", "1a", 0.5954, 0.1658, 0.0445], ["H", "1a", 0.6556, 0.2783, 0.2853], ["H", "1a", 0.6684, 0.9999, 0.906], ["H", "1a", 0.8179, 0.483, 0.8857], ["H", "1a", 0.8337, 0.711, 0.0893], ["H", "1a", 0.8531, 0.0051, 0.5603], ["H", "1a", 0.9232, 0.3213, 0.7453], ["O", "1a", 0.4639, 0.6041, 0.1888], ["O", "1a", 0.9686, 0.7679, 0.102]]}}, "values": {"formation_energy_eV_per_atom": -0.31, "energy_above_hull_meV_per_atom": 75, "cohesive_energy_eV_per_atom": 4.11, "band_gap_eV": 6.42, "gap_is_direct": true, "least_direct_gap_eV": 6.42, "density_g_per_cm3": 1.12, "volume_Å3_per_atom": 7.35, "magnetic_order": "none", "dimensions_of_bonding": 0, "is_polar": true, "nearest_neighbours_Å": {"H–O": 0.98, "C–H": 1.09}, "neighbours": {"C1 and C5": "2 H at 1.10 Å (107° apart), 1 O at 1.43 Å and 1 C at 1.51 Å (O–C–C 113°)", "C2 and C6": "3 H at 1.09 Å and 1 C at 1.52 Å", "C3, C4, C7 and C8": "2 H at 1.09 to 1.10 Å (106 to 107° apart) and 2 C at 1.51 to 1.52 Å (C–C–C 111 to 113°)", "H1, H2, H3, H4, H5, H6, H7, H9, H10, H11, H12, H13, H14, H15, H16, H17, H19 and H20": "1 C at 1.09 to 1.10 Å", "H8 and H18": "1 O at 0.98 Å, facing 1 O at 1.76 to 1.77 Å (O–H···O 171 to 172°)", "O1 and O2": "1 H at 0.98 Å and 1 C at 1.43 Å"}, "lowest_mixture_of_other_formulas": [{"formula": "CH4", "space_group": "I-43m", "share_of_atoms": 0.667, "formation_energy_eV_per_atom": -0.258, "structure_is_from": "the Materials Project"}, {"formula": "H2O", "space_group": "R-3", "share_of_atoms": 0.2, "formation_energy_eV_per_atom": -1.067, "structure_is_from": "the Materials Project"}, {"formula": "C", "share_of_atoms": 0.133}], "energy_above_that_mixture_meV_per_atom": 75}, "measured": ["Measured at 110 K: a = 5.101 Å, b = 5.531 Å, c = 9.032 Å, α = 79.03°, β = 75.76° and γ = 78.83° (Derollez et al., Acta Crystallographica B, 2013; COD 2105446). The relaxed volume is 8.0% smaller. In the measured cell, the relaxed fractional coordinates put the farthest atom 0.47 Å from its measured place.", "Measured: volume 7.99 Å³/atom (110 K, diffraction)."], "notes_on_the_results": {"notes": ["DFT reaches this structure both by itself and after a learned potential has taken the relaxation's first steps. No distortion of lower symmetry was looked for, except any that an order of spins or orbitals brings, so the crystal may be unstable against one.", "Its volume ends 8% smaller than in the measured structure from which it began. The calculation leaves out thermal and zero-point expansion.", "The strongest bonds, judged by their lengths, form separate C₄H₁₀O groups, and the shortest contact between those is H–O at 1.76 Å. Between atoms other than H it is O–O at 2.73 Å.", "Another structure of this formula, in space group P-1, made of separate C₄H₁₀O molecules whose atoms are bonded differently, lies 18 meV per atom below the crystal. That structure has a formation energy of −0.328 eV per atom and 8.3 Å³ per atom, and is listed with 90 atoms in its primitive cell. On its own mesh of k-points, that structure's gap is 5.6 eV in r²SCAN+rVV10.", "No moments survive from a start with parallel spins.", "The band gap is direct, at a point near k = (0.02, −0.2, 0.35). The valence bands are as high at the zone-boundary point k = (0, 0, 0.5), to within 0.01 eV. Here k is in the reciprocal axes of the conventional cell."]}, "run_times": {"relaxation_and_ground_state": ["The learned potential PET-MAD, first guess at the structure, which DFT may not use (30 atoms): 36 s on 4 vCPUs (AMD EPYC).", "r²SCAN+rVV10 single point, 2 runs (30 atoms, 40 k-points, spin-polarised): 10 s each on 16 vCPUs (AMD EPYC).", "r²SCAN+rVV10 relaxation, 5 runs (30 atoms): from 9 s (48 k-points, 2 steps) to 18 s (40 k-points, 12 steps) on 16 vCPUs, summing to 65 s.", "r²SCAN+rVV10 single point with band energies, 3 runs (30 atoms, 48 k-points): from 5 s (bands at 30 k-points) to 12 s (bands at 187 k-points) on 16 vCPUs (AMD EPYC), summing to 26 s.", "Together these used 32 vCPU-minutes."]}}